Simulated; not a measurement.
{"formula": "HfFeP", "space_group": "Pnma", "property": "surface energy and work function", "of": {"face": "(1 0 0)", "terminations": ["half a plane of Hf, with Hf at 0.41 Å beneath it as cut", "half a plane of Hf, with Fe at 0.64 Å beneath it as cut"]}, "method": {"name": "r²SCAN on a slab", "program": "dft", "known_error": "In our r²SCAN tests on four faces of Fe and Ni, work functions were 0.25 to 1.0 eV too low, and Fe's mean surface energy matched measurement; other magnets' are untested."}, "notes": ["The slab was started in the crystal's magnetic order, and no other was tried at the face.", "The surface stress is rough: in our test on one face of a metal, it went from 0.8 to 1.9 N/m with the mesh and the thickness.", "The moments are sizes, for each element's outermost atoms, however deep those lie. Each is within a sphere whose radius is about 0.4 of its atom's shortest bond, so a change in that bond at the face changes the value by that alone.", "The cut leaves half of one plane on each side, and a face that ends in a whole plane can have very different values.", "The cut breaks 22.6 Hf–Fe (2.85 to 3.09 Å), 16.9 Hf–P (2.63 to 2.69 Å), 11.3 Hf–Hf (3.17 to 3.37 Å), 7.5 Fe–Fe (2.63 Å) and 7.5 Fe–P (2.36 Å) bonds per nm², for the two new faces together.", "The slab's two sides differ, so its energy and stress are their means, and any pair of numbers is in the order of the terminations.", "The slab is bare and stoichiometric. A learned potential (PET-OMat) chose its cut and starting positions, from which r²SCAN relaxed it, with its middle held. A reconstruction may have been missed, and no other thickness was tried.", "The values leave out spin–orbit coupling.", "The remaining notes are on the crystal's structure and ground state.", "r²SCAN puts the magnetic metals Cr, Fe and Co too low in energy beside many of their compounds, so one that has been made can seem unstable, most of all where that element is among its competing phases.", "r²SCAN can give a metal moments that are too large, or that the real one lacks, and can choose the wrong order."], "structure": {"cell": {"a": 6.339, "b": 3.553, "c": 7.484}, "sites": [["Hf", "4c", 0.032, 0.25, 0.1732], ["Fe", "4c", 0.1334, 0.25, 0.5642], ["P", "4c", 0.2677, 0.25, 0.8746]], "relaxed_in": "r²SCAN", "starting_structure": "a calculated one from the Materials Project", "slab": {"atoms": 48, "thickness_A": 12.7, "surface_cell": {"a": 3.55, "b": 14.97, "gamma": 90.0}}}, "values": {"mean_surface_energy_J_per_m2": 2.39, "work_function_eV": [3.68, 3.94], "mean_tensile_surface_stress_averaged_over_directions_N_per_m": 0.9, "outer_atoms_move_out_from_slab_middle_A": [{"Hf": -0.1}, {"Hf": -0.2}], "moment_within_spheres_of_topmost_atoms_μB": [{"Fe": {"least": 1.78, "greatest": 2.3}}, {"Fe": 2.43}], "their_moment_within_spheres_in_the_crystal_μB": [{"Fe": 2.13}, {"Fe": 2.13}]}, "ground_state": {"method": "r²SCAN", "program": "dft", "energy_above_hull_meV_per_atom": 19, "magnetic_order": "antiferromagnetic"}, "notes_on_the_results": {"notes": ["Another cut of this face gives 2.34 J/m², as the mean of its two sides.", "The remaining notes are on the crystal's structure and ground state.", "The crystal lies 19 meV per atom above another structure of this formula, one built by analogy with a form of HfRuP, in space group P-62m."]}, "run_times": {"this_property": ["The learned potential PET-OMat, first guess at the structure, which DFT may not use (12 atoms): 9 s on 4 vCPUs (AMD EPYC).", "The learned potential PET-OMat, screening and relaxations of candidate slabs, 4 runs (at most 96 atoms): from 54 s (1 face) to 3.5 min (13 faces) on 16 vCPUs (AMD EPYC), summing to 6.4 min.", "r²SCAN relaxation in a fixed cell, 4 runs (spin-polarised, cell with vacuum): from 79 s (24 atoms, 66 k-points, 6 steps) to 6.5 min (48 atoms, 33 k-points, 6 steps) on 16 vCPUs (AMD EPYC), summing to 13 min.", "r²SCAN single point, 8 runs (spin-polarised): from 64 s (12 atoms, 1,296 k-points) to 7.2 min (48 atoms, 64 k-points, cell with vacuum) on 16 vCPUs (AMD EPYC), summing to 21 min.", "Together these used 11 vCPU-hours.", "These runs were for 4 cuts of its faces together."]}}